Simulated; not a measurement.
{"formula": "Gd5Ru2O12", "space_group": "C2/m", "property": "surface energy and band edges", "of": {"face": "(1 1 -2)", "termination": "O, with RuO4 at 0.41 Å beneath it as cut"}, "method": {"name": "r²SCAN on a slab", "program": "dft", "known_error": "Magnets with a gap are untested, and on ten faces of other crystals ionisation energies were on average 0.8 eV too low in r²SCAN and 0.4 eV off in HSE06, and up to 1.7 and 1.1 too low."}, "notes": ["The slab was started in the crystal's magnetic order, and no other was tried at the face.", "The band edges are the crystal's own, and leave out the face's states in the gap.", "The moments are sizes, for each element's outermost atoms, however deep those lie. Each is within a sphere whose radius is about 0.4 of its atom's shortest bond, so a change in that bond at the face changes the value by that alone.", "The cut breaks 12.1 Gd–O (2.30 to 2.46 Å) and 2.4 Ru–O (2.03 Å) bonds per nm², for the two new faces together.", "The slab's atoms weren't shaken in DFT, so any distortion that orders the orbitals at the face may have been missed. In our tests with a U on six faces whose ions have a choice of orbitals, shaking lowered two surface energies, by 12 and 23%.", "The slab is bare and stoichiometric. A learned potential (PET-OMat, with Tb for Gd) chose its cut and starting positions, from which r²SCAN relaxed it, with its middle held. A reconstruction may have been missed.", "The remaining notes are on the crystal's structure and ground state.", "r²SCAN can choose the wrong magnetic order, or give one to a crystal that really has none."], "caution": "The crystal's structure or ground state is in some doubt; see the notes after the results.", "structure": {"cell": {"a": 12.471, "b": 5.847, "c": 7.428, "beta": 107.47}, "sites": [["Gd", "2a", 0, 0, 0], ["Gd", "4i", 0.304, 0, 0.1412], ["Gd", "4i", 0.3097, 0, 0.6697], ["Ru", "4h", 0, 0.2356, 0.5], ["O", "4i", 0.0003, 0, 0.6901], ["O", "4i", 0.4996, 0, 0.3228], ["O", "8j", 0.1538, 0.2507, 0.0756], ["O", "8j", 0.162, 0.2564, 0.5811]], "relaxed_in": "r²SCAN", "starting_structure": "a calculated one from the Open Quantum Materials Database", "slab": {"atoms": 114, "thickness_A": 18.8, "surface_cell": {"a": 6.88, "b": 11.96, "gamma": 89.6}}}, "values": {"surface_energy_J_per_m2": 1.03, "ionisation_energy_eV": 5.49, "electron_affinity_eV": 4.3, "gap_at_face_eV": 0.79, "filled_surface_states_above_valence_top_eV": 0.41, "tensile_surface_stress_averaged_over_directions_N_per_m": 1.7, "outer_atoms_move_out_from_slab_middle_A": {"O": -0.04}, "moment_within_spheres_of_topmost_atoms_μB": {"Ru": 1.31, "Gd": 6.83}, "their_moment_within_spheres_in_the_crystal_μB": {"Ru": 1.34, "Gd": 6.86}}, "ground_state": {"method": "r²SCAN", "program": "dft", "energy_above_hull_meV_per_atom": 0, "magnetic_order": "antiferromagnetic"}, "notes_on_the_results": {"notes": ["A calculation of the band edges in HSE06 failed.", "The remaining notes are on the crystal's structure and ground state.", "Without a U, the gap in r²SCAN of a compound with moments on an open d shell can be several times too narrow.", "The ground state leaves out spin–orbit coupling, which is strong on Ru, and can change or remove the moments, and with them the order and any gap."]}, "run_times": {"this_property": ["The learned potential PET-OMat, first guess at the structure, which DFT may not use (38 atoms): 11 s on 4 vCPUs (AMD EPYC).", "The learned potential PET-OMat, screening and relaxations of candidate slabs, 4 runs: from 88 s (at most 96 atoms, 1 face) to 8.4 min (at most 195 atoms, 8 faces) on 16 vCPUs, summing to 18 min.", "r²SCAN relaxation in a fixed cell, 6 runs (spin-polarised, cell with vacuum): from 13 min (76 atoms, 6 k-points, 5 steps) to 3.6 h (114 atoms, 8 k-points, 6 steps) on 16 vCPUs (AMD EPYC), summing to 6.2 h.", "r²SCAN relaxation in a fixed cell (114 atoms, 24 k-points, spin-polarised, cell with vacuum, 4 steps): 67 min on 32 vCPUs (AMD EPYC).", "r²SCAN single point, 9 runs (spin-polarised): from 27 s (38 atoms, 24 k-points) to 11 min (76 atoms, 15 k-points, cell with vacuum) on 16 vCPUs, summing to 41 min.", "r²SCAN single point, 6 runs (spin-polarised): from 8.8 min (38 atoms, 480 k-points) to 2.6 h (114 atoms, 48 k-points, cell with vacuum) on 32 vCPUs, summing to 6.2 h.", "r²SCAN single point with band energies (114 atoms, 15 k-points, bands at 17 k-points, spin-polarised, cell with vacuum): 46 min on 32 vCPUs (AMD EPYC).", "r²SCAN single point with band energies, 2 runs (spin-polarised): 27 s (38 atoms, 18 k-points, bands at 1 k-point) and 22 min (114 atoms, 6 k-points, bands at 17 k-points, cell with vacuum) on 16 vCPUs (AMD EPYC).", "HSE06 single point with band energies (38 atoms, 18 k-points, bands at 4 k-points, spin-polarised): 14 min on 32 vCPUs (Intel Xeon).", "HSE06 single point, unfinished, 3 runs (76 atoms, spin-polarised, cell with vacuum): from 5.0 h to 6.3 h (both of those: 6 k-points) on 32 vCPUs (AMD EPYC), summing to 16 h.", "r²SCAN single point, with its SCF unconverged (114 atoms, 6 k-points, spin-polarised, cell with vacuum): 71 min on 16 vCPUs (AMD EPYC).", "Together these used 926 vCPU-hours.", "These runs were for 4 cuts of its faces together."]}}